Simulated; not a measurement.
{"formula": "Zr", "space_group": "R-3m", "property": "orbital make-up of the electronic states", "method": {"name": "r²SCAN, with Löwdin's projections of the states", "program": "our DFT code", "known_error": "In our tests on 61 crystals, our DFT code and VASP agreed within 0.05 eV on a centre and 1 point on a share nine times in ten, but another choice of orbitals often changes a share by 10 to 60% of itself, and typically moves a centre by 0.1 eV, or by 0.3 for an early metal's d and 0.7 for a metal's p."}, "notes": ["Our DFT code projects the states on free atoms' orbitals, made orthogonal by Löwdin's method, and our own script averages over energy, so counts and shares are approximate.", "A shell's centre is the mean energy of the middle 80% of its filled states, over all its element's atoms, and its marks are the means around their 10% and 90% points. Its count includes its share of the bonds, so a formally empty shell has one too.", "Energies are from the Fermi level, and states are counted down to −17 eV. A shell may have gaps between its marks, so its centre is a mean and needn't be a level. Weight in a distant band can pull a mark far out, and the centre too.", "Densities of states are of both spins, and are converged to about 5%, except beside narrow peaks and in dips. Those at the Fermi level are averaged over about 0.1 eV, so beside a steep edge they take in its tail.", "The rest of the states lies in shells that aren't named, such as most elements' outer s, or in no orbital, as between the atoms. Most metals' empty p shells aren't projected on, so their neighbours' counts and shares take in part of that weight."], "structure": {"cell": {"a": 3.239, "c": 23.323}, "sites": [["Zr", "3a", 0, 0, 0], ["Zr", "6c", 0, 0, 0.2229]], "relaxed_in": "r²SCAN", "starting_structure": "a calculated one from the Open Quantum Materials Database"}, "values": {"filled_shells": {"Zr 4d": {"electrons_per_atom": 3.1, "centre_eV": -1.45, "lower_mark_eV": -2.7, "upper_mark_eV": -0.3}}, "states_at_the_fermi_level_per_eV_per_atom": 1.02, "mean_states_per_eV_per_atom_in_ranges_from_the_fermi_level": {"−1.5 to 0 eV": 1.2, "−0.3 to 0 eV": 0.98, "0 to 0.3 eV": 1.13, "0 to 1.5 eV": 1.47}, "shares_at_the_fermi_level_percent": {"Zr 4d": 89, "the rest": 11}, "states_at_the_fermi_level_per_eV_per_atom_of_its_element": {"Zr 4d": 0.9}}, "ground_state": {"method": "r²SCAN", "program": "our DFT code", "energy_above_hull_meV_per_atom": 43, "magnetic_order": "none"}, "notes_on_the_results": {"notes": ["Within 1.5 eV of the Fermi level the density of states, per eV and atom and averaged over about 0.1 eV, is highest (2.14) at the upper end of that range. Within 1.5 eV of the Fermi level it is lowest (0.96) at −0.15 eV.", "The remaining notes are on the crystal's structure and ground state.", "Another structure of this formula, a measured one (COD 9008523) in space group P6_3/mmc, lies 31 meV per atom below the crystal."]}, "run_times": {"this_property": ["Our DFT code, r²SCAN single point with density of states (3 atoms, 13×13×13 k-mesh, 23×23×23 k-mesh for the density of states): 13 s on 16 vCPUs (AMD EPYC)."]}}